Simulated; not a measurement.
{"formula": "Cu13CrSi3S16", "space_group": "P-43n", "property": "band gap", "method": {"name": "HSE06, without phonons or spin–orbit coupling", "program": "dft", "known_error": "In our tests HSE06 closed several narrow gaps, of up to 0.3 eV, and an optical one of 0.75 eV. A zero can also be false where the real crystal has a lower symmetry."}, "notes": ["The calculation keeps the crystal's symmetry, so it could miss a gap that needs orbitals or charges to order, or atoms to pair."], "structure": {"cell": {"a": 10.416}, "sites": [["Cu", "6c", 0.25, 0.5, 0], ["Cu", "8e", 0.2486, 0.2486, 0.2486], ["Cu", "12f", 0.2565, 0, 0], ["Cr", "2a", 0, 0, 0], ["Si", "6d", 0.25, 0, 0.5], ["S", "8e", 0.1206, 0.1206, 0.1206], ["S", "24i", 0.118, 0.3775, 0.3666]], "relaxed_in": "r²SCAN", "starting_structure": "a guess, made by putting other elements into another crystal's structure, and relaxing or resizing it with learned potentials"}, "values": {"band_gap_eV": 0.0}, "ground_state": {"method": "r²SCAN", "program": "dft", "energy_above_hull_meV_per_atom": 0, "band_gap_eV": 0.0, "magnetic_order": "none"}, "notes_on_the_results": {"notes": ["The remaining notes are on the crystal's structure and ground state.", "The ground state's Fermi level lies less than 0.1 eV below a gap of about 0.5 eV, with 2 holes between them for every 66 atoms."]}, "run_times": {"this_property": ["HSE06 single point with band energies (66 atoms, 4 k-points, bands at 4 k-points): 1.9 min on 32 vCPUs (Intel Xeon).", "HSE06 single point (66 atoms, 4 k-points): 16 s on 32 vCPUs (AMD EPYC).", "Together these used 69 vCPU-minutes."]}}